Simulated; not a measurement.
{"formula": "SrTi(PO4)2", "space_group": "C2/c", "property": "Seebeck coefficient against doping and temperature", "of": {"carriers": "holes"}, "method": {"name": "Boltzmann equation at a constant relaxation time, on HSE06's bands with spin–orbit coupling, as our own script fitted them to its levels and r²SCAN's", "program": "The DFT code and BoltzTraP2 26.3.1"}, "notes": ["BoltzTraP2 interpolated the bands from 132 k-points that symmetry leaves distinct, and misses further points near the edges by about 2 meV.", "Each mass is that of one parabolic band with as many holes and the same conductivity or Seebeck coefficient.", "The values without an axis are for grains of all orientations side by side. In so low a symmetry the axes are the conductivity's principal ones, which are found anew at each doping and temperature.", "While one sign of carrier conducts, the coefficient depends on how the relaxation time changes with energy, and not on its length. The second set of values has scattering in proportion to the density of states, which in doped crystals missed measurements by more, nearly always falling short, and sometimes had the wrong sign.", "Doping only moves the Fermi level in the static crystal's bands, which is crude at 10²¹ per cm³. Phonon drag and polarons are left out, and whether the crystal can be so doped or so heated isn't calculated.", "The remaining notes are on the crystal's structure and ground state.", "In a wide-gap oxide of Ti, V, Nb, Ta, Mo or W, the gap in r²SCAN is typically 0 to 15% below the measured edge of absorption, by our tests."], "caution": "Some of these results are doubtful; see the notes after them.", "structure": {"cell": {"a": 16.503, "b": 5.186, "c": 8.154, "beta": 116.66}, "sites": [["Sr", "4e", 0, 0.6839, 0.25], ["Ti", "4c", 0.25, 0.25, 0], ["P", "8f", 0.1422, 0.2375, 0.256], ["O", "8f", 0.0483, 0.2825, 0.1036], ["O", "8f", 0.1455, 0.0227, 0.8525], ["O", "8f", 0.1653, 0.4591, 0.3986], ["O", "8f", 0.2164, 0.2307, 0.1917]], "relaxed_in": "r²SCAN", "starting_structure": "a measured one from the Crystallography Open Database"}, "values": {"net_doping_per_cm3": [1e+18, 1e+19, 1e+20, 1e+21], "seebeck_coefficient_microvolt_per_K": {"300 K": [751, 553, 356, 167], "600 K": [815, 616, 418, 220], "900 K": [842, 643, 445, 246]}, "seebeck_coefficient_with_scattering_by_density_of_states_microvolt_per_K": {"300 K": [687, 489, 298, 138], "600 K": [780, 582, 384, 191], "900 K": [815, 616, 418, 220]}, "seebeck_coefficient_by_axis_microvolt_per_K": {"best conducting": {"300 K": [753, 554, 357, 165], "600 K": [811, 613, 414, 216], "900 K": [837, 639, 440, 240]}, "second": {"300 K": [749, 551, 355, 167], "600 K": [812, 613, 415, 217], "900 K": [838, 639, 441, 241]}, "third": {"300 K": [746, 548, 354, 187], "600 K": [853, 655, 457, 263], "900 K": [883, 685, 486, 287]}}, "conductivity_over_relaxation_time_1e18_per_ohm_m_s": {"300 K": [0.0069, 0.069, 0.69, 6.7], "600 K": [0.0061, 0.061, 0.61, 5.9], "900 K": [0.0051, 0.051, 0.51, 4.9]}, "conductivity_over_relaxation_time_by_axis_1e18_per_ohm_m_s": {"best conducting": {"300 K": [0.01, 0.1, 1.0, 9.8], "600 K": [0.0088, 0.088, 0.87, 8.4], "900 K": [0.0072, 0.072, 0.71, 6.9]}, "second": {"300 K": [0.0093, 0.093, 0.92, 9.0], "600 K": [0.0081, 0.081, 0.81, 7.8], "900 K": [0.0066, 0.066, 0.66, 6.3]}, "third": {"300 K": [0.0014, 0.014, 0.14, 1.3], "600 K": [0.0015, 0.015, 0.15, 1.5], "900 K": [0.0015, 0.015, 0.15, 1.5]}}, "fermi_level_below_the_valence_band_top_eV": {"300 K": [-0.16, -0.1, -0.04, 0.04], "600 K": [-0.37, -0.25, -0.13, 0.0], "900 K": [-0.61, -0.43, -0.25, -0.06]}, "conductivity_mass_in_electron_masses": {"300 K": [4.1, 4.1, 4.1, 4.2], "600 K": [4.6, 4.6, 4.6, 4.8], "900 K": [5.5, 5.5, 5.5, 5.8]}, "seebeck_mass_in_electron_masses": {"300 K": [7.3, 7.3, 7.4, 7.2], "600 K": [6.0, 6.0, 6.0, 5.7], "900 K": [4.9, 4.9, 4.9, 4.7]}, "highest_power_factor_over_relaxation_time_1e10_W_per_m_K2_s": {"300 K": 19, "600 K": 29, "900 K": 30}, "doping_at_that_power_factor_per_cm3": {"300 K": 1e+21, "600 K": 1e+21, "900 K": 1e+21}, "seebeck_coefficient_at_that_power_factor_microvolt_per_K": {"300 K": 167, "600 K": 220, "900 K": 246}, "gap_of_these_bands_eV": 4.54}, "ground_state": {"method": "r²SCAN", "program": "dft", "energy_above_hull_meV_per_atom": 0, "magnetic_order": "none"}, "notes_on_the_results": {"notes": ["The bands are r²SCAN's, corrected by a fit to HSE06's own levels at 37 k-points. Near the edges the fit misses a point that is left out of it by about 3 meV, on average.", "The bands have a gap of 4.54 eV, against a gap of 3.22 eV in r²SCAN with spin–orbit coupling.", "Within 0.3 eV of their top, the valence bands have maxima at the zone-boundary point k = (1, 0, 0) (one valley), at the zone-boundary point k = (0, 0, 0.5) (one valley, 0.02 eV lower), at the zone-boundary point k = (1, 0, 0) (one valley, 0.09 eV lower), at the zone-boundary point k = (1, 0, 0) (one valley, 0.15 eV lower) and further off at other points. Here k is in the reciprocal axes of the conventional cell. Valleys with a barrier of under 15 meV between them count as one.", "The highest power factor is sought among the dopings of 10¹⁷ to 10²¹ per cm³ that give the coefficient the carriers' own sign, and leave the Fermi level within 0.5 eV of the gap. At 300, 600 and 900 K it is still rising at one of those limits."], "on_the_method": {"known_error": "In our only tests with gaps over 1 eV in r²SCAN, on three oxides and TiCoSb, whose gaps reach 2.2 eV, it fell short of all 14 measured coefficients, typically by a third."}}, "run_times": {"this_property": ["r²SCAN+SOC single point with band energies, 4 runs (24 atoms, 36 k-points): from 20 s (bands at 7 k-points) to 49 s (bands at 62 k-points) on 16 vCPUs (AMD EPYC), summing to 2.5 min.", "Gaussian-process model of a hybrid's correction to the bands, 3 runs: 1 to 2 s each on 4 vCPUs (AMD EPYC), summing to 5 s.", "HSE06+SOC single point with band energies, 3 runs (24 atoms, 16 k-points, light settings): from 1.7 min (bands at 9 k-points) to 3.5 min (bands at 12 k-points) on 32 vCPUs, summing to 6.9 min.", "BoltzTraP2, band interpolation and Boltzmann transport (24 atoms, 18 bands, 132 irreducible k-points): 5 s on 4 vCPUs (AMD EPYC).", "BoltzTraP2, band interpolation and search for valleys (24 atoms, 18 bands, 132 irreducible k-points): 2 s on 4 vCPUs (AMD EPYC).", "Together these used 4.4 vCPU-hours."]}}